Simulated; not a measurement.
{"formula": "Sr2Zn3In4Ga", "space_group": "P-4m2", "property": "plasma frequency and Fermi velocity", "method": {"name": "r²SCAN", "program": "The DFT code and BoltzTraP2 26.3.1", "known_error": "In our tests on 28 metals, its plasma frequencies missed the measured ones by 13% in the median and were mostly too high, most of all in the magnets Fe and FeSn, at 1.7 and 2.6 times the measured."}, "notes": ["BoltzTraP2 interpolated the bands from 550 irreducible k-points. The sums over the Fermi surface are at 300 K, without spin–orbit coupling. The plasma frequency is Drude's, unscreened. All electrons are taken to have one mean free path λ, which isn't calculated. Correlations that make electrons heavier are left out."], "structure": {"cell": {"a": 4.533, "c": 11.679}, "sites": [["Sr", "2g", 0, 0.5, 0.2468], ["Zn", "1a", 0, 0, 0], ["Zn", "2g", 0, 0.5, 0.6394], ["In", "1c", 0.5, 0.5, 0.5], ["In", "1d", 0, 0, 0.5], ["In", "2g", 0, 0.5, 0.8656], ["Ga", "1b", 0.5, 0.5, 0]], "relaxed_in": "r²SCAN", "starting_structure": "a calculated one from the Alexandria database"}, "values": {"plasma_frequency_eV": 5.05, "rms_fermi_velocity_1e5_m_per_s": 8.56, "resistivity_times_mean_free_path_1e-16_ohm_m2": 17.4, "lowest_plasma_frequency_eV": 3.88, "highest_plasma_frequency_eV": 5.54, "resistivity_times_mean_free_path_along_best_axis_1e-16_ohm_m2": 14.7, "resistivity_times_mean_free_path_along_worst_axis_1e-16_ohm_m2": 27.0}, "ground_state": {"method": "r²SCAN", "program": "dft", "energy_above_hull_meV_per_atom": 38, "magnetic_order": "none"}, "notes_on_the_results": {"notes": ["The plasma frequency is 5.54 eV in the ab plane and 3.88 along c, with a root mean square of 5.05. On their own k-mesh, these sums have 0.32 states per eV and atom at the Fermi level.", "The resistivity times λ is 14.7 × 10⁻¹⁶ Ω m² in the ab plane and 27.0 along c, with a harmonic mean of 17.4."]}, "run_times": {"this_property": ["r²SCAN single point with band energies (10 atoms, 196 k-points, bands at 42 k-points): 26 s on 4 vCPUs (AMD EPYC).", "r²SCAN single point with band energies, 6 runs (10 atoms, 196 k-points): from 12 s (bands at 93 k-points) to 39 s (bands at 320 k-points) on 16 vCPUs (AMD EPYC), summing to 2.7 min.", "BoltzTraP2, band interpolation and Boltzmann transport, 4 runs (10 atoms, 6 bands): from 8 s (42 irreducible k-points) to 13 s (550 irreducible k-points) on 4 vCPUs (AMD EPYC), summing to 38 s.", "Together these used 48 vCPU-minutes."]}}